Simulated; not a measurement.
{"formula": "Ti5Os4Be", "space_group": "P4/mmm", "property": "plasma frequency and Fermi velocity", "method": {"name": "r²SCAN", "program": "The DFT code and BoltzTraP2 26.3.1", "known_error": "In our tests on 28 metals, its plasma frequencies missed the measured ones by 13% in the median and were mostly too high, most of all in the magnets Fe and FeSn, at 1.7 and 2.6 times the measured."}, "notes": ["BoltzTraP2 interpolated the bands from 891 irreducible k-points. The sums over the Fermi surface are at 300 K, without spin–orbit coupling. The plasma frequency is Drude's, unscreened. All electrons are taken to have one mean free path λ, which isn't calculated. Correlations that make electrons heavier are left out."], "structure": {"cell": {"a": 3.073, "c": 15.088}, "sites": [["Ti", "1a", 0, 0, 0], ["Ti", "2g", 0, 0, 0.2041], ["Ti", "2g", 0, 0, 0.4071], ["Os", "2h", 0.5, 0.5, 0.1025], ["Os", "2h", 0.5, 0.5, 0.3079], ["Be", "1d", 0.5, 0.5, 0.5]], "relaxed_in": "r²SCAN", "starting_structure": "a calculated one from the Alexandria database"}, "values": {"plasma_frequency_eV": 2.66, "rms_fermi_velocity_1e5_m_per_s": 5.07, "resistivity_times_mean_free_path_1e-16_ohm_m2": 38.1, "lowest_plasma_frequency_eV": 2.2, "highest_plasma_frequency_eV": 2.87, "resistivity_times_mean_free_path_along_best_axis_1e-16_ohm_m2": 34.9, "resistivity_times_mean_free_path_along_worst_axis_1e-16_ohm_m2": 46.7}, "ground_state": {"method": "r²SCAN", "program": "dft", "energy_above_hull_meV_per_atom": 13, "magnetic_order": "none"}, "notes_on_the_results": {"notes": ["The plasma frequency is 2.87 eV in the ab plane and 2.20 along c, with a root mean square of 2.66. On their own k-mesh, these sums have 0.15 states per eV and atom at the Fermi level.", "The resistivity times λ is 34.9 × 10⁻¹⁶ Ω m² in the ab plane and 46.7 along c, with a harmonic mean of 38.1."]}, "run_times": {"this_property": ["r²SCAN single point with band energies (10 atoms, 324 k-points, bands at 63 k-points): 30 s on 4 vCPUs (Intel Xeon).", "r²SCAN single point with band energies, 6 runs (10 atoms, 324 k-points): from 7 s (bands at 320 k-points) to 44 s (bands at 144 k-points) on 16 vCPUs, summing to 2.0 min.", "BoltzTraP2, band interpolation and Boltzmann transport, 4 runs (10 atoms, 6 bands): from 3 s (63 irreducible k-points) to 9 s (891 irreducible k-points) on 4 vCPUs (AMD EPYC), summing to 21 s.", "Together these used 35 vCPU-minutes."]}}